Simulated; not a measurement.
{"formula": "PdPuO4", "space_group": "P2_1/c", "property": "relaxed structure and formation energy", "method": {"name": "r²SCAN+U (U = 1 eV on Pu)", "program": "dft", "known_error": "On 18 oxides and halides of Np and Pu in our tests, each left out of the fit of its elements' energies, it missed measured formation enthalpies by 0.04 eV per atom on average, but, partly against estimated enthalpies, it put some halides 0.05 to 0.27 too low."}, "notes": ["A learned potential took the relaxation's first steps, and DFT finished it. No distortion of lower symmetry was looked for, except any that an order of spins or orbitals brings, so the crystal may be unstable against one.", "The values with spin–orbit coupling rest on a further run, with no atom moved and the spins started along c. All the others leave it out.", "The hull is built from a list of measured and predicted phases of these elements, in the same method. Most of those were relaxed by a learned potential and then loosely by DFT, which in a few left the potential's cell as it was.", "The energies of the metals with a U, and of O₂, F₂ and Cl₂, each have a shift that is fitted to measured formation enthalpies.", "The density takes Pu's mass number as 244.", "A label such as O1 counts that element's sites, in the structure's order.", "The formation energy is relative to fcc Pd (ferromagnetic in r²SCAN, unlike the real metal; the moments lower that metal by about 10 meV per Pd atom), Pu's fitted energy and O₂'s fitted energy.", "Our list of phases has no other structure of this formula, so none was compared.", "The moments on plutonium are the spins alone, without the orbital moment, which opposes the spin and is usually as large or larger. The real moments on plutonium, and their order, may be quite different, or they may vanish.", "Plutonium has no stable isotope, so this crystal is radioactive.", "Its gap is called direct or indirect in the zone of the magnetic cell, which is twice as large as the crystal's primitive cell and folds its bands.", "The formation energy isn't corrected for spin–orbit coupling.", "r²SCAN+U can choose the wrong magnetic order, or give one to a crystal that really has none."], "caution": "Some of these results are doubtful; see the notes after them.", "structure": {"cell": {"a": 5.804, "b": 5.108, "c": 6.041, "beta": 116.29}, "sites": [["Pd", "2a", 0, 0, 0], ["Pu", "2d", 0.5, 0, 0.5], ["O", "4e", 0.1506, 0.1842, 0.3423], ["O", "4e", 0.3457, 0.6705, 0.6445]], "relaxed_in": "r²SCAN+U (U = 1 eV on Pu)", "before_relaxation": {"source": "a calculated one from the Alexandria database", "space_group": "P2_1/c", "cell": {"a": 5.96, "b": 5.26, "c": 6.178, "beta": 118.63}, "sites": [["Pd", "2a", 0, 0, 0], ["Pu", "2d", 0.5, 0, 0.5], ["O", "4e", 0.166, 0.1731, 0.3422], ["O", "4e", 0.3476, 0.6854, 0.6574]]}}, "values": {"formation_energy_eV_per_atom": -1.916, "energy_above_hull_meV_per_atom": 164, "band_gap_eV": 0.4, "gap_is_direct": false, "least_direct_gap_eV": 0.62, "density_g_per_cm3": 8.57, "volume_Å3_per_atom": 13.38, "magnetic_order": "antiferromagnetic", "kind_of_order_is_decided_in_this_method": true, "net_moment_μB_per_formula_unit": 0.0, "band_gap_with_spin_orbit_eV": 0.31, "dimensions_of_bonding": 3, "is_polar": false, "nearest_neighbours_Å": {"Pd–O": 2.0, "Pu–O": 2.05}, "neighbours": {"Pd": "6 O (2 at 2.00, 2 at 2.08 and 2 at 2.24 Å) [PdO₆ octahedron, uneven bonds, angles 82 to 98°]", "Pu": "6 O (2 at 2.05, 2 at 2.11 and 2 at 2.26 Å) [PuO₆ octahedron, uneven bonds, angles 80 to 100°]", "O1": "1 Pu at 2.05 Å and 2 Pd at 2.08 and 2.24 Å", "O2": "1 Pd at 2.00 Å and 2 Pu at 2.11 and 2.26 Å"}, "shortest_distances_of_other_pairs_Å": {"Pd–Pu": 3.13, "Pd–Pd": 3.96, "Pu–Pu": 3.96}, "lowest_mixture_of_other_formulas": [{"formula": "PdO2", "space_group": "Pnnm", "share_of_atoms": 0.5, "formation_energy_eV_per_atom": -0.547, "structure_is_by_analogy": true}, {"formula": "PuO2", "space_group": "Fm-3m", "share_of_atoms": 0.5, "formation_energy_eV_per_atom": -3.613, "structure_is_from": "the Materials Project"}], "energy_above_that_mixture_meV_per_atom": 164}, "notes_on_the_results": {"notes": ["Through its 6 O, Pd shares edges with 2 Pu, and corners with 4 Pd (Pd–O–Pd 133°) and 4 Pu. Through its 6 O, Pu shares edges with 2 Pd, and corners with 4 Pd and 4 Pu (Pu–O–Pu 130°).", "In its magnetic order, a distortion shifts atoms by up to 0.02 Å, which is averaged out in the structure that is given.", "Occupations of the f shells' natural orbitals, out of 1 for each spin, with U = 1 eV on Pu: Pu, majority 0.99, 0.98, 0.97, 0.50, 0.33, 0.22, 0.14 and minority 0.22, 0.18, 0.14, 0.10, 0.06, 0.04, 0.00. These 5f orbitals are found without spin–orbit coupling, which would mix them, so the real states are combinations of them.", "The electrons with a U may settle in several states, and this is the lowest that a search found in this cell.", "Spin–orbit coupling changes the gap by at most a third, and on average narrows the direct gaps by under a third of the least one, so the bands are taken not to be inverted by it.", "The crystal has moments on Pd, which has no U, and in our tests on such compounds the gap in r²SCAN+U was typically a third of HSE06's."]}, "run_times": {"relaxation_and_ground_state": ["The learned potential PET-OMat, first guess at the structure, which DFT may not use (12 atoms): 12 s on 4 vCPUs (Intel Xeon).", "r²SCAN+U single point, 5 runs: from 73 s (12 atoms, 60 k-points, spin-polarised) to 2.5 min (24 atoms, 18 k-points, spin-polarised, light settings) on 4 vCPUs (Intel Xeon), summing to 8.1 min.", "r²SCAN+U single point, 28 runs (spin-polarised): from 50 s (12 atoms, 192 k-points, light settings) to 5.2 min (24 atoms, 120 k-points) on 16 vCPUs (Intel Xeon), summing to 62 min.", "r²SCAN+U search for the lowest filling of the orbitals, 2 runs (spin-polarised, light settings): 47 s (24 atoms, 8 k-points) and 67 s (12 atoms, 20 k-points) on 4 vCPUs (Intel Xeon).", "r²SCAN+U relaxation, 6 runs (spin-polarised): from 2.8 min (12 atoms, 120 k-points, 6 steps) to 11 min (24 atoms, 60 k-points, 9 steps) on 16 vCPUs (Intel Xeon), summing to 44 min.", "r²SCAN+U single point with band energies, 4 runs (24 atoms, spin-polarised): from 1.9 min (50 k-points, bands at 16 k-points) to 5.0 min (120 k-points, bands at 44 k-points) on 16 vCPUs (Intel Xeon), summing to 17 min.", "r²SCAN+U+SOC single point with band energies, 2 runs (24 atoms, 50 k-points): 13 min (bands at 16 k-points) and 38 min (with a search for the band edges over many further k-points) on 16 vCPUs (Intel Xeon).", "Together these used 47 vCPU-hours."]}}